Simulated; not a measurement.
{"formula": "LaIrPt", "space_group": "Imma", "property": "relaxed structure and formation energy", "method": {"name": "r²SCAN", "program": "our DFT code", "known_error": "On alloys and other crystals with few anions or none in our tests, it missed measured formation enthalpies by 0.05 eV per atom and volumes by 1.5% on average. Its competing phases and elements may have used any of our builds. Put on one zero, their energies agreed within 0.13 meV per atom in nine of ten, but about one magnetic run in fifty ended in another state."}, "notes": ["A learned potential took the relaxation's first steps, and DFT finished it. No distortion of lower symmetry was looked for, except any that an order of spins or orbitals brings, so the crystal may be unstable against one.", "The values with spin–orbit coupling rest on a further run, with no atom moved. All the others leave it out. In our tests on six compounds, our DFT code and VASP differed by 0.01 eV per atom on average in the coupling's effect on the formation energy.", "The hull is built from a list of measured and predicted phases of these elements, in the same method. Most of those were relaxed by a learned potential and then loosely by DFT, which in a few left the potential's cell as it was.", "In our tests the cohesive energies of 22 transition metals missed by 0.4 eV per atom on average, and a compound carries its elements' errors in proportion.", "The states at the Fermi level are averaged over about 0.1 eV.", "The formation energy is relative to double hcp La, fcc Ir and fcc Pt."], "structure": {"cell": {"a": 4.357, "b": 8.236, "c": 7.578}, "sites": [["La", "4a", 0, 0, 0], ["Ir", "4e", 0, 0.25, 0.3261], ["Pt", "4e", 0, 0.25, 0.6605]], "relaxed_in": "r²SCAN", "before_relaxation": {"source": "a calculated one from the Alexandria database", "space_group": "Imma", "cell": {"a": 4.39, "b": 8.201, "c": 7.624}, "sites": [["La", "4a", 0, 0, 0], ["Ir", "4e", 0, 0.25, 0.326], ["Pt", "4e", 0, 0.25, 0.6605]]}}, "values": {"formation_energy_eV_per_atom": -0.939, "energy_above_hull_meV_per_atom": 35, "cohesive_energy_eV_per_atom": 6.52, "band_gap_eV": 0.0, "states_at_fermi_level_per_eV_per_atom": 0.21, "unenhanced_sommerfeld_coefficient_mJ_per_K2_per_mol_of_atoms": 0.51, "density_g_per_cm3": 12.85, "volume_Å3_per_atom": 22.66, "magnetic_order": "none", "formation_energy_with_spin_orbit_eV_per_atom": -0.916, "band_gap_with_spin_orbit_eV": 0.0, "states_at_fermi_level_with_spin_orbit_per_eV_per_atom": 0.18, "dimensions_of_bonding": 3, "is_polar": false, "nearest_neighbours_Å": {"Ir–Ir": 2.46, "Ir–Pt": 2.53, "La–Ir": 3.22}, "neighbours": {"La": "6 Ir (2 at 3.22 and 4 at 3.27 Å) and 6 Pt (4 at 3.23 and 2 at 3.30 Å)", "Ir": "2 Ir at 2.46 Å, 1 Pt at 2.53 Å and 6 La (2 at 3.22 and 4 at 3.27 Å)", "Pt": "1 Ir at 2.53 Å, 2 Pt at 2.57 Å and 6 La (4 at 3.23 and 2 at 3.30 Å)"}, "lowest_mixture_of_other_formulas": [{"formula": "LaIr2", "space_group": "Fd-3m", "share_of_atoms": 0.5, "formation_energy_eV_per_atom": -0.781, "structure_is_from": "the Materials Project"}, {"formula": "La7Pt16", "space_group": "I-42m", "share_of_atoms": 0.383, "formation_energy_eV_per_atom": -1.148, "structure_is_by_analogy": true}, {"formula": "La3Pt4", "space_group": "R-3", "share_of_atoms": 0.117, "formation_energy_eV_per_atom": -1.23, "structure_is_from": "the Materials Project"}], "energy_above_that_mixture_meV_per_atom": 35}, "notes_on_the_results": {"notes": ["Another structure of this formula, one from Alexandria in space group Imma too but with its atoms arranged differently, lies 17 meV per atom below the crystal. That structure has a formation energy of −0.957 eV per atom and 19.4 Å³ per atom, and is listed with 6 atoms in its primitive cell. On its own mesh of k-points, that structure's gap is zero in r²SCAN.", "No lower state came from starting with parallel spins. The first, coarse run had moments, which died in the relaxation.", "It has no gap, as the valence and conduction bands overlap, by at least 0.28 eV.", "With spin–orbit coupling it has no gap, as the valence and conduction bands overlap by at least 0.24 eV. Without it there is none, as they overlap by at least 0.28 eV. The two overlaps come from different k-points, so a change in them needn't all be the coupling's."]}, "run_times": {"relaxation_and_ground_state": ["The learned potential PET-MAD, first guess at the structure, which DFT may not use (6 atoms): 13 s on 4 vCPUs (AMD EPYC).", "Our DFT code, r²SCAN single point, 5 runs (6 atoms): from 11 s (81 k-points, spin-polarised) to 29 s (720 k-points) on 4 vCPUs (Intel Xeon), summing to 75 s.", "Our DFT code, r²SCAN relaxation, 2 runs (6 atoms, 320 k-points, spin-polarised, 6 steps): 13 to 21 s each on 16 vCPUs (Intel Xeon).", "Our DFT code, r²SCAN single point with band energies, 2 runs (6 atoms, 360 k-points): 10 s (bands at 282 k-points) and 11 s (bands at 863 k-points) on 16 vCPUs (Intel Xeon).", "Our DFT code, r²SCAN single point with band energies, 2 runs (6 atoms, 360 k-points): 11 s (bands at 22 k-points) and 13 s (bands at 26 k-points) on 4 vCPUs (Intel Xeon).", "Our DFT code, r²SCAN single point with density of states (6 atoms, 144 k-points, 1,152-point k-mesh for the density of states): 16 s on 4 vCPUs (Intel Xeon).", "Our DFT code, r²SCAN+SOC single point with density of states (6 atoms, 144 k-points, 1,152-point k-mesh for the density of states): 33 s on 16 vCPUs (Intel Xeon).", "Our DFT code, r²SCAN+SOC single point with band energies (6 atoms, 144 k-points, bands at 13 k-points): 22 s on 4 vCPUs (Intel Xeon).", "Together these used 33 vCPU-minutes."]}}